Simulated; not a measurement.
{"formula": "TaBS", "space_group": "R-3m", "property": "electric field gradients and quadrupole couplings", "method": {"name": "r²SCAN+rVV10", "program": "dft", "known_error": "In our tests on 74 crystals, 83 quadrupole couplings of various elements lay typically 10% from the measured ones, and within 25% four times in five, though small ones can be far off."}, "notes": ["The gradients are for atoms at rest. Vzz is the tensor's principal value of largest size. A coupling is the size of eQVzz/h, for the isotope's tabulated quadrupole moment Q (Stone, IAEA, INDC(NDS)-0833, 2021).", "Spin–orbit coupling is left out, which can move the gradients at and beside Ta. In our tests it moved some heavy elements' by next to nothing, and Bi's in Bi₂Se₃ by over half."], "caution": "Some of these results are doubtful; see the notes after them.", "structure": {"cell": {"a": 3.196, "c": 28.48}, "sites": [["Ta", "6c", 0, 0, 0.0551], ["B", "6c", 0, 0, 0.3337], ["S", "6c", 0, 0, 0.2211]], "relaxed_in": "r²SCAN+rVV10", "starting_structure": "a calculated one from the Open Quantum Materials Database"}, "values": {"sites": {"Ta": {"Vzz_1e21_V_per_m2": -10.4, "asymmetry": 0.0, "isotope": "181Ta", "quadrupole_coupling_size_MHz": 795, "highest_NQR_line_MHz": 170}, "B": {"Vzz_1e21_V_per_m2": -0.38, "asymmetry": 0.0, "Vzz_axis": "along c", "isotope": "11B", "quadrupole_coupling_size_MHz": 0.372, "highest_NQR_line_MHz": 0.186}, "S": {"Vzz_1e21_V_per_m2": -2.62, "asymmetry": 0.0, "isotope": "33S", "quadrupole_coupling_size_MHz": 4.4, "highest_NQR_line_MHz": 2.2}}}, "ground_state": {"method": "r²SCAN+rVV10", "program": "dft", "energy_above_hull_meV_per_atom": 17, "magnetic_order": "none"}, "notes_on_the_results": {"notes": ["By Löwdin's projections, B's p orbital along the axis of Vzz holds 0.97 electrons, and the two across it 0.84 each on average. These counts move charge from anions to cations, so they compare only between sites with like neighbours, and to about 0.03 electron. In our tests an imbalance of under 0.2 electron followed the gradient poorly.", "At Ta and S, a coarser mesh of k-points may change the gradient by up to a quarter, or by 0.04 × 10²¹ V/m² where it is small.", "The remaining notes are on the crystal's structure and ground state.", "The crystal lies 17 meV per atom above another structure of this formula, one from our own calculations in space group R3m."]}, "run_times": {"this_property": ["r²SCAN+rVV10 single point with electric field gradients, 2 runs (6 atoms): 9 s (5,292 k-points) and 9 s (2,700 k-points) on 16 vCPUs (AMD EPYC).", "r²SCAN+rVV10 single point (6 atoms, 1,024 k-points): 15 s on 4 vCPUs (AMD EPYC).", "Together these used 5.8 vCPU-minutes."]}}